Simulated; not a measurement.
{"formula": "Ta2Pd3Se8", "space_group": "Pbam", "property": "point defect", "of": {"defect": "F on Se's site", "site": ["Se", "4h", 0.0679, 0.3759, 0.5]}, "method": {"name": "HSE06 supercell at one k-point, with the atoms held where r²SCAN left them after a search in PBEsol, and corrected for its size", "program": "VASP 6.6.1, with our DFT code for the band gap and the permittivities, and pydefect 0.10.1 for the correction"}, "notes": ["Only the nearest neighbours are listed, so longer bonds may be left out."], "caution": "Some of these results are doubtful; see the notes after them.", "values": {"host_band_gap_eV": 1.24, "stable_charges": [1, 0, -1], "transition_levels": [{"charges": "+1/0", "above_valence_band_eV": 0.66, "below_conduction_band_eV": 0.57}, {"charges": "0/-1", "above_valence_band_eV": 1.18, "below_conduction_band_eV": 0.06}]}, "structure": {"cell": {"a": 11.053, "b": 15.456, "c": 3.583}, "sites": [["Pd", "2a", 0, 0, 0], ["Pd", "4g", 0.1406, 0.2782, 0], ["Ta", "4h", 0.2007, 0.8769, 0.5], ["Se", "4g", 0.0322, 0.8434, 0], ["Se", "4g", 0.2223, 0.9996, 0], ["Se", "4h", 0.0679, 0.3759, 0.5], ["Se", "4h", 0.2334, 0.7134, 0.5]], "relaxed_in": "r²SCAN", "starting_structure": "a calculated one from the Materials Project"}, "ground_state": {"method": "r²SCAN", "program": "our DFT code", "energy_above_hull_meV_per_atom": 0, "magnetic_order": "none"}, "notes_on_the_results": {"notes": ["Charges from +1 to −1 were calculated, in a supercell of 78 atoms whose images lie 10.7 Å apart. There, at one mean-value k-point, away from Γ, VASP relaxed 13 defect structures with PBEsol, and then, with r²SCAN, the best at each charge that the defect held. A relaxation stops, often at its first step in the second functional, once it is predicted to gain under 4 meV more in the first or 8 meV in the second, and that gain is counted. One that runs out of steps may have up to 50 meV left. The size correction (after Kumagai and Oba) uses a static permittivity of 11.5 to 17.7 by axis. Of three sites it is on the one that is lowest at a charge of +1, by 0.03 and 0.32 eV in PBEsol. Its other charges were started only there, and on another site its levels may differ. Of the four sites that Se has, only three were calculated.", "VASP then ran HSE06 on four of the defect's structures and on the perfect cell, with the atoms held. Those are the states that were stable in r²SCAN or might become so, and the hybrid hasn't tested any other charge. The valence-band top is the perfect cell's highest level, moved by r²SCAN's step from its k-point to the true top, and the gap of 1.2 eV is HSE06's by our DFT code. These values leave out spin–orbit coupling, which narrows the ground state's gap by 0.02 eV.", "As the Fermi level rises through the gap, the defect's charge goes from +1 to 0, then −1. (+1/0) lies 0.66 eV above the valence-band top and 0.57 eV below the conduction-band bottom. (0/−1) lies 1.18 eV above the valence-band top and 0.06 eV below the conduction-band bottom.", "Counting from the valence-band top, the study from r²SCAN's energies, in the same gap, has (+1/0) at 0.67 eV; (0/−1) unsettled at 1.05 eV. That study's energy at a charge of 0 isn't plain r²SCAN's, whose self-interaction tends to spread a carrier. The trapped electron's energy is taken from its orbital, as calculated in the same structure without that carrier. Not all of that study's levels are settled.", "At a charge of +1, it has 1 Ta at 2.04 Å and 2 Pd at 2.38 Å, where Se had 2 Pd at 2.48 Å and 1 Ta at 2.56 Å, and lies 0.5 Å off the site. At a charge of 0, with one unpaired electron and 39% of the atoms' spin on one Pd, it has 1 Ta at 2.03 Å and 2 Pd at 2.37 to 2.57 Å, where Se had 2 Pd at 2.48 Å and 1 Ta at 2.56 Å, and lies 0.5 Å off the site. At a charge of −1, it has 1 Ta at 1.99 Å and 2 Pd at 2.61 to 2.66 Å, where Se had 2 Pd at 2.48 Å and 1 Ta at 2.56 Å, and lies 0.6 Å off the site.", "With self-interaction taken out, the study in r²SCAN traps an electron 0.57 eV from the conduction-band bottom, at a charge of 0. Methods can differ by half an eV or more on such a carrier, even on one structure.", "The level (0/−1) lies so near the conduction-band bottom that the charge −1 may not be stable.", "The remaining notes are on the crystal's structure and ground state.", "At its size, the gap in r²SCAN is typically 20 to 40% too narrow, by our tests, and can be under half the real one."], "on_the_method": {"known_error": "Twenty donors' levels were 0.13 eV from measured ones on average, but the eight deeper than 0.1 eV were 0.3 off and the worst 1.2."}}, "run_times": {"this_property": ["Our DFT code, r²SCAN single point (26 atoms, 20 k-points): 28 s on 4 vCPUs (AMD EPYC).", "Our DFT code, HSE06 single point with band energies (26 atoms, 24 k-points, bands at 5 k-points): 6.0 min on 32 vCPUs (AMD EPYC).", "Our DFT code, HSE06 single point (26 atoms, 24 k-points): 4.1 min on 32 vCPUs (AMD EPYC).", "Our DFT code, r²SCAN single point with band energies (26 atoms, 32 k-points, bands at 4 k-points): 44 s on 4 vCPUs (AMD EPYC).", "Our DFT code, r²SCAN DFPT Γ-point phonons, permittivity and Born charges with their ground state (26 atoms, 40 k-points, 144-point k-mesh for the density and further k-points of its own for the field's response): 18 s on one H100 GPU.", "pydefect, finite-size charge corrections, 21 runs: 2 to 4 s each on 4 vCPUs, summing to 49 s.", "Its runs, timed or not, include those on the perfect crystal, and the semilocal search for the defect's structures."]}}